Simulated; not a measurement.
{"formula": "Mg6Ge2Si", "space_group": "Immm", "property": "electronic permittivity and Born charges", "method": {"name": "HSE06 perturbation theory, with the ions held, on the structure from r²SCAN", "program": "dft", "known_error": "In our tests of HSE06 on 19 crystals without moments, the electronic permittivity was typically 2% from the measured one, and at worst 35% too low."}, "notes": ["The structure's stability wasn't tested in HSE06."], "caution": "Some of these results are doubtful; see the notes after them.", "values": {"electronic_permittivity": null, "refractive_index": null, "principal_refractive_indices": null, "birefringence": null, "reflectance_below_the_gap": null, "electronic_polarisability_Å3_per_formula_unit": null, "electronic_permittivity_tensor": null, "born_charges_e": null}, "structure": {"cell": {"a": 4.495, "b": 6.357, "c": 13.485}, "sites": [["Mg", "4g", 0, 0.2509, 0], ["Mg", "8l", 0, 0.2495, 0.3338], ["Ge", "4i", 0, 0, 0.1667], ["Si", "2c", 0.5, 0.5, 0]], "relaxed_in": "r²SCAN", "starting_structure": "a calculated one from the Materials Project"}, "ground_state": {"method": "r²SCAN", "program": "dft", "energy_above_hull_meV_per_atom": 0, "magnetic_order": "none"}, "notes_on_the_results": {"notes": ["Those differ slightly, which adds to the error of any difference between the runs, and can by itself fail a check.", "The numbers that follow are only as calculated, and are too unsure to count as results. The response to a field didn't converge with the k-points of our usual mesh, and no finer one was run.", "Electronic permittivity ε∞, with the ions held: 12.20 along a, 12.15 along b and 12.20 along c, with a mean of 12.18. Well below the gap and above the vibrations, the mean gives a refractive index of 3.490, and the birefringence is 0.008.", "Born charges in e, as means over directions: Mg1 +1.83, Mg2 +1.81, Ge −3.56, Si −3.81.", "Where the gap without exact exchange is narrow or closed, as it is here, HSE06's electronic permittivity can be far off.", "The remaining notes are on the crystal's structure and ground state.", "In r²SCAN, a gap as narrow as this crystal's is often half the real one, or less."]}, "run_times": {"this_property": ["HSE06 single point (9 atoms, 48 k-points): 14 s on 16 vCPUs (Intel Xeon).", "HSE06 DFPT permittivity and Born charges with their ground state (9 atoms, 48 k-points): 26 min on 16 vCPUs (Intel Xeon).", "r²SCAN DFPT permittivity and Born charges with their ground state (9 atoms, 48 k-points): 3.0 min on 4 vCPUs (Intel Xeon).", "r²SCAN DFPT permittivity and Born charges with their ground state (9 atoms, 192 k-points, further k-points of its own for the field's response): 37 s on 16 vCPUs (AMD EPYC).", "Together these used 7.3 vCPU-hours."]}}